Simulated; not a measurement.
{"formula": "Y2Mo2O7", "space_group": "I4_1/a", "property": "shifts of the vibrations at Γ with pressure", "method": {"name": "harmonic modes at Γ, from force constants by displacements in r²SCAN+U, in cells with 2% less and more volume, with the shape and atoms relaxed, in the same magnetic order", "program": "The DFT code, with our own scripts for the modes and their slopes", "known_error": "We haven't tested a magnet's slopes against measurement, but in 14 insulators without moments, half of 62 measured slopes, all under 10 cm⁻¹ per GPa, were met within 0.4."}, "notes": ["A Grüneisen parameter is −d ln ν/d ln V, and a slope is that times the frequency over the bulk modulus, both at zero pressure and 0 K.", "In our tests, two codes' Grüneisen parameters differed by up to 0.15 for lines above 170 cm⁻¹, and mostly by up to 0.4 for those from 90 to 150, and none under 90 was compared. For a line near 90 cm⁻¹ that pressure softens fast, they were −5.9 and −4.4.", "Polar modes are taken at their transverse frequencies.", "The remaining notes are on the crystal's structure and ground state.", "The gap in r²SCAN+U may be too narrow, but a U on Mo or W can also open a gap in a crystal that is really a metal.", "r²SCAN+U can choose the wrong magnetic order, or give one to a crystal that really has none.", "With a U, an order of the d orbitals can distort a crystal far more than it really does."], "structure": {"origin_choice": 2, "cell": {"a": 7.288, "c": 10.278}, "sites": [["Y", "8c", 0, 0, 0], ["Mo", "8d", 0, 0, 0.5], ["O", "4a", 0, 0.25, 0.125], ["O", "8e", 0, 0.25, 0.4129], ["O", "16f", 0.2102, 0.0337, 0.6334]], "relaxed_in": "r²SCAN+U (U = 2.7 eV on Mo)", "starting_structure": "a measured one from the Crystallography Open Database"}, "values": {"highest_mode_slope_cm-1_per_GPa": 4.3, "highest_mode_gruneisen_parameter": 1.12, "least_gruneisen_parameter_of_modes_from_50_cm-1": 0.51, "modes": [{"frequency_cm-1": 67, "symmetry": "Eu", "allowed_in": "infrared", "gruneisen_parameter": 12.8, "slope_cm-1_per_GPa": 4.4, "kinetic_energy_and_motion": "Y 93%"}, {"frequency_cm-1": 72, "symmetry": "Bu", "allowed_in": "neither Raman nor infrared", "gruneisen_parameter": 11.3, "slope_cm-1_per_GPa": 4.2, "kinetic_energy_and_motion": "Y 98%"}, {"frequency_cm-1": 95, "symmetry": "Au", "allowed_in": "infrared", "gruneisen_parameter": 8.1, "slope_cm-1_per_GPa": 4.0, "kinetic_energy_and_motion": "Y 78%"}, {"frequency_cm-1": 107, "symmetry": "Bu", "allowed_in": "neither Raman nor infrared", "gruneisen_parameter": 3.2, "slope_cm-1_per_GPa": 1.8, "kinetic_energy_and_motion": "Y 77%, Mo 20%"}, {"frequency_cm-1": 120, "symmetry": "Eu", "allowed_in": "infrared", "gruneisen_parameter": 3.7, "slope_cm-1_per_GPa": 2.3, "kinetic_energy_and_motion": "Y 57%, Mo 31%"}, {"frequency_cm-1": 122, "symmetry": "Au", "allowed_in": "infrared", "gruneisen_parameter": 2.0, "slope_cm-1_per_GPa": 1.3, "kinetic_energy_and_motion": "Y 49%, Mo 39%"}, {"frequency_cm-1": 148, "symmetry": "Eu", "allowed_in": "infrared", "gruneisen_parameter": 2.0, "slope_cm-1_per_GPa": 1.5, "kinetic_energy_and_motion": "Mo 72%"}, {"frequency_cm-1": 160, "symmetry": "Bu", "allowed_in": "neither Raman nor infrared", "gruneisen_parameter": 1.2, "slope_cm-1_per_GPa": 1.0, "kinetic_energy_and_motion": "Mo 75%, O 25%"}, {"frequency_cm-1": 167, "symmetry": "Au", "allowed_in": "infrared", "gruneisen_parameter": 0.8, "slope_cm-1_per_GPa": 0.7, "kinetic_energy_and_motion": "Y 58%, O 21%, Mo 21%"}, {"frequency_cm-1": 178, "symmetry": "Eu", "allowed_in": "infrared", "gruneisen_parameter": 1.08, "slope_cm-1_per_GPa": 1.0, "kinetic_energy_and_motion": "Y 69%, Mo 24%"}, {"frequency_cm-1": 180, "symmetry": "Au", "allowed_in": "infrared", "gruneisen_parameter": 1.58, "slope_cm-1_per_GPa": 1.4, "kinetic_energy_and_motion": "O 37%, Y 32%, Mo 31%"}, {"frequency_cm-1": 209, "symmetry": "Eg", "allowed_in": "Raman", "gruneisen_parameter": 2.01, "slope_cm-1_per_GPa": 2.2, "kinetic_energy_and_motion": "O 100%"}, {"frequency_cm-1": 216, "symmetry": "Bu", "allowed_in": "neither Raman nor infrared", "gruneisen_parameter": 1.57, "slope_cm-1_per_GPa": 1.7, "kinetic_energy_and_motion": "Mo 50%, O 33%, Y 17%"}, {"frequency_cm-1": 230, "symmetry": "Eu", "allowed_in": "infrared", "gruneisen_parameter": 1.64, "slope_cm-1_per_GPa": 1.9, "kinetic_energy_and_motion": "O 50%, Mo 46%"}, {"frequency_cm-1": 244, "symmetry": "Ag", "allowed_in": "Raman", "gruneisen_parameter": 1.84, "slope_cm-1_per_GPa": 2.3, "kinetic_energy_and_motion": "O 100%"}, {"frequency_cm-1": 250, "symmetry": "Au", "allowed_in": "infrared", "gruneisen_parameter": 1.02, "slope_cm-1_per_GPa": 1.3, "kinetic_energy_and_motion": "Mo 58%, O 26%, Y 16%"}, {"frequency_cm-1": 263, "symmetry": "Eu", "allowed_in": "infrared", "gruneisen_parameter": 0.7, "slope_cm-1_per_GPa": 0.9, "kinetic_energy_and_motion": "O 74%, Mo 19%"}, {"frequency_cm-1": 270, "symmetry": "Bu", "allowed_in": "neither Raman nor infrared", "gruneisen_parameter": 2.58, "slope_cm-1_per_GPa": 3.6, "kinetic_energy_and_motion": "Y 36%, Mo 35%, O 29%"}, {"frequency_cm-1": 277, "symmetry": "Au", "allowed_in": "infrared", "gruneisen_parameter": 1.23, "slope_cm-1_per_GPa": 1.8, "kinetic_energy_and_motion": "O 84%"}, {"frequency_cm-1": 294, "symmetry": "Bg", "allowed_in": "Raman", "gruneisen_parameter": 2.07, "slope_cm-1_per_GPa": 3.1, "kinetic_energy_and_motion": "O 100%"}, {"frequency_cm-1": 318, "symmetry": "Bu", "allowed_in": "neither Raman nor infrared", "gruneisen_parameter": 0.51, "slope_cm-1_per_GPa": 0.8, "kinetic_energy_and_motion": "Mo 61%, O 19%, Y 19%"}, {"frequency_cm-1": 319, "symmetry": "Eu", "allowed_in": "infrared", "gruneisen_parameter": 1.45, "slope_cm-1_per_GPa": 2.4, "kinetic_energy_and_motion": "O 72%, Mo 20%"}, {"frequency_cm-1": 322, "symmetry": "Eg", "allowed_in": "Raman", "gruneisen_parameter": 1.6, "slope_cm-1_per_GPa": 2.6, "kinetic_energy_and_motion": "O 100%"}, {"frequency_cm-1": 324, "symmetry": "Ag", "allowed_in": "Raman", "gruneisen_parameter": 1.97, "slope_cm-1_per_GPa": 3.3, "kinetic_energy_and_motion": "O 100%"}, {"frequency_cm-1": 350, "symmetry": "Bu", "allowed_in": "neither Raman nor infrared", "gruneisen_parameter": 1.29, "slope_cm-1_per_GPa": 2.3, "kinetic_energy_and_motion": "O 63%, Y 23%"}, {"frequency_cm-1": 362, "symmetry": "Bg", "allowed_in": "Raman", "gruneisen_parameter": 1.56, "slope_cm-1_per_GPa": 2.9, "kinetic_energy_and_motion": "O 100%"}, {"frequency_cm-1": 369, "symmetry": "Au", "allowed_in": "infrared", "gruneisen_parameter": 1.8, "slope_cm-1_per_GPa": 3.4, "kinetic_energy_and_motion": "O 54%, Mo 32%"}, {"frequency_cm-1": 385, "symmetry": "Eu", "allowed_in": "infrared", "gruneisen_parameter": 1.88, "slope_cm-1_per_GPa": 3.7, "kinetic_energy_and_motion": "O 76%"}, {"frequency_cm-1": 398, "symmetry": "Bg", "allowed_in": "Raman", "gruneisen_parameter": 1.43, "slope_cm-1_per_GPa": 2.9, "kinetic_energy_and_motion": "O 100%"}, {"frequency_cm-1": 401, "symmetry": "Eg", "allowed_in": "Raman", "gruneisen_parameter": 1.36, "slope_cm-1_per_GPa": 2.8, "kinetic_energy_and_motion": "O 100%"}, {"frequency_cm-1": 408, "symmetry": "Bu", "allowed_in": "neither Raman nor infrared", "gruneisen_parameter": 0.73, "slope_cm-1_per_GPa": 1.5, "kinetic_energy_and_motion": "O 69%, Y 26%"}, {"frequency_cm-1": 437, "symmetry": "Au", "allowed_in": "infrared", "gruneisen_parameter": 1.54, "slope_cm-1_per_GPa": 3.5, "kinetic_energy_and_motion": "O 79%, Mo 17%"}, {"frequency_cm-1": 450, "symmetry": "Eu", "allowed_in": "infrared", "gruneisen_parameter": 1.67, "slope_cm-1_per_GPa": 3.9, "kinetic_energy_and_motion": "O 82%, Mo 16%; stretches Mo–O"}, {"frequency_cm-1": 452, "symmetry": "Bu", "allowed_in": "neither Raman nor infrared", "gruneisen_parameter": 1.19, "slope_cm-1_per_GPa": 2.8, "kinetic_energy_and_motion": "O 60%, Mo 37%; stretches Mo–O"}, {"frequency_cm-1": 467, "symmetry": "Au", "allowed_in": "infrared", "gruneisen_parameter": 1.32, "slope_cm-1_per_GPa": 3.2, "kinetic_energy_and_motion": "O 63%, Mo 35%; stretches Mo–O"}, {"frequency_cm-1": 503, "symmetry": "Ag", "allowed_in": "Raman", "gruneisen_parameter": 1.2, "slope_cm-1_per_GPa": 3.1, "kinetic_energy_and_motion": "O 100%"}, {"frequency_cm-1": 537, "symmetry": "Eu", "allowed_in": "infrared", "gruneisen_parameter": 1.4, "slope_cm-1_per_GPa": 3.9, "kinetic_energy_and_motion": "O 90%; stretches Mo–O"}, {"frequency_cm-1": 539, "symmetry": "Eg", "allowed_in": "Raman", "gruneisen_parameter": 1.29, "slope_cm-1_per_GPa": 3.6, "kinetic_energy_and_motion": "O 100%"}, {"frequency_cm-1": 539, "symmetry": "Bg", "allowed_in": "Raman", "gruneisen_parameter": 1.25, "slope_cm-1_per_GPa": 3.5, "kinetic_energy_and_motion": "O 100%"}, {"frequency_cm-1": 547, "symmetry": "Au", "allowed_in": "infrared", "gruneisen_parameter": 1.34, "slope_cm-1_per_GPa": 3.8, "kinetic_energy_and_motion": "O 89%; stretches Mo–O"}, {"frequency_cm-1": 576, "symmetry": "Eg", "allowed_in": "Raman", "gruneisen_parameter": 1.49, "slope_cm-1_per_GPa": 4.4, "kinetic_energy_and_motion": "O 100%; stretches Mo–O"}, {"frequency_cm-1": 607, "symmetry": "Bu", "allowed_in": "neither Raman nor infrared", "gruneisen_parameter": 1.63, "slope_cm-1_per_GPa": 5.1, "kinetic_energy_and_motion": "O 97%; stretches Mo–O"}, {"frequency_cm-1": 610, "symmetry": "Ag", "allowed_in": "Raman", "gruneisen_parameter": 1.34, "slope_cm-1_per_GPa": 4.2, "kinetic_energy_and_motion": "O 100%; stretches Mo–O"}, {"frequency_cm-1": 611, "symmetry": "Eu", "allowed_in": "infrared", "gruneisen_parameter": 1.59, "slope_cm-1_per_GPa": 5.0, "kinetic_energy_and_motion": "O 97%; stretches Mo–O"}, {"frequency_cm-1": 738, "symmetry": "Bg", "allowed_in": "Raman", "gruneisen_parameter": 1.15, "slope_cm-1_per_GPa": 4.4, "kinetic_energy_and_motion": "O 100%; stretches Mo–O"}, {"frequency_cm-1": 741, "symmetry": "Eg", "allowed_in": "Raman", "gruneisen_parameter": 1.12, "slope_cm-1_per_GPa": 4.3, "kinetic_energy_and_motion": "O 100%; stretches Mo–O"}], "bulk_modulus_GPa": 195, "percent_change_of_axes_for_1_percent_of_volume": {"a": 0.33, "c": 0.34}}, "ground_state": {"method": "r²SCAN+U", "program": "dft", "energy_above_hull_meV_per_atom": 0, "magnetic_order": "ferromagnetic"}, "notes_on_the_results": {"notes": ["A separate calculation of its harmonic spectrum, by frozen waves, found no imaginary mode at its own wavevectors.", "The remaining notes are on the crystal's structure and ground state.", "The crystal's relaxation began in space group Fd-3m with 22 atoms in the primitive cell, and didn't keep that symmetry.", "The gap depends on the magnetic order: on the k-points of the final runs in r²SCAN+U, an order with opposed spins at +9.6 meV per Mo has a gap about 0.3 eV wider than the given order's."]}, "run_times": {"this_property": ["r²SCAN+U relaxation in a fixed cell, 5 runs (22 atoms, 5×5×5 k-mesh, spin-polarised): from 18 s (1 step) to 36 s (5 steps) on 16 vCPUs (AMD EPYC), summing to 2.1 min.", "r²SCAN+U finite-difference Γ-point phonons with their ground state, 3 runs (22 atoms, 75 k-points, spin-polarised): 11 to 13 min each on 16 vCPUs (AMD EPYC), summing to 35 min.", "Together these used 10 vCPU-hours."]}}